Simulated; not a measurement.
{"series": "Responses to fields and strains: ZrO2 with n In on cation sites and n Ta on cation sites, in a cell of 32 formula units, stress-free", "what_changes": "the number n", "about": "These values are gathered from the members' own records, and the series may have further members that aren't given here. A pair of members is compared in the methods that have both. The methods disagree on it if two put it in opposite orders, each by more than any stated margin, and it's otherwise too close to tell if one is within that margin. Signs are counted likewise. A percentage is null where the mean size is within the margin. Agreement between methods doesn't show that they're right.", "quantities": [{"quantity": "the polar phase's mean static permittivity", "methods_and_checks": ["DFT, for one domain at 0 K, from structures that the learned potential PET-MAD proposed. Each functional has its own relaxations. Against measurements, the static permittivity of stress-free cells in r²SCAN+rVV10 had errors of −31 to +145% (8 values) in HfO2 and its alloys and −11 to +27% (6 values) in ZrO2 and its alloys."], "members": [{"member": "n = 0 (Zr32O64)", "r²SCAN+rVV10": 25.0, "r²SCAN": 25.8, "PBEsol": 26.4, "LDA": 24.5, "HSE06": 24.8}, {"member": "n = 1 (Zr30InTaO64)", "r²SCAN+rVV10": 25.0, "r²SCAN": 25.9, "PBEsol": 26.4, "LDA": 24.6, "HSE06": 24.9}, {"member": "n = 2 (Zr28In2Ta2O64)", "r²SCAN+rVV10": 25.0, "r²SCAN": 25.9, "PBEsol": 26.4, "LDA": 24.5, "HSE06": 24.9}, {"member": "n = 4 (Zr24In4Ta4O64)", "r²SCAN+rVV10": 25.2, "r²SCAN": 26.3, "PBEsol": 26.7, "LDA": 24.7, "HSE06": 25.6}], "agreement": {"margin": 0.2, "all methods": {"on_each_member's_sign": {"agree": 4, "disagree": 0}, "on_each_pair's_order": {"agree": 0, "disagree": 0, "too_close_to_tell": 6}}, "r²SCAN against r²SCAN+rVV10": {"on_each_member's_sign": {"agree": 4, "disagree": 0}, "on_each_pair's_order": {"agree": 0, "disagree": 0, "too_close_to_tell": 6}, "mean_difference": 0.925, "mean_absolute_difference_as_percent_of_the_mean_size": 3.7, "mean_absolute_difference_in_changes_between_members_as_percent_of_their_mean_size": null}, "PBEsol against r²SCAN+rVV10": {"on_each_member's_sign": {"agree": 4, "disagree": 0}, "on_each_pair's_order": {"agree": 0, "disagree": 0, "too_close_to_tell": 6}, "mean_difference": 1.42, "mean_absolute_difference_as_percent_of_the_mean_size": 5.7, "mean_absolute_difference_in_changes_between_members_as_percent_of_their_mean_size": null}, "LDA against r²SCAN+rVV10": {"on_each_member's_sign": {"agree": 4, "disagree": 0}, "on_each_pair's_order": {"agree": 0, "disagree": 0, "too_close_to_tell": 6}, "mean_difference": -0.475, "mean_absolute_difference_as_percent_of_the_mean_size": 1.9, "mean_absolute_difference_in_changes_between_members_as_percent_of_their_mean_size": null}, "HSE06 against r²SCAN+rVV10": {"on_each_member's_sign": {"agree": 4, "disagree": 0}, "on_each_pair's_order": {"agree": 0, "disagree": 0, "too_close_to_tell": 6}, "mean_difference": 0.0, "mean_absolute_difference_as_percent_of_the_mean_size": 0.8, "mean_absolute_difference_in_changes_between_members_as_percent_of_their_mean_size": null}}}, {"quantity": "the polar phase's e33, in C/m²", "methods_and_checks": ["DFT, for one domain at 0 K, from structures that the learned potential PET-MAD proposed. Each functional has its own relaxations. Signs are for an axis along the polarisation, as counted from the fluorite structure. This quantity wasn't checked against measurements in HfO2 or ZrO2."], "members": [{"member": "n = 0 (Zr32O64)", "r²SCAN+rVV10": -1.66, "r²SCAN": -1.48, "PBEsol": -1.56, "LDA": -1.78, "HSE06": -1.41}, {"member": "n = 1 (Zr30InTaO64)", "r²SCAN+rVV10": -1.67, "r²SCAN": -1.52, "PBEsol": -1.57, "LDA": -1.77, "HSE06": -1.46}, {"member": "n = 2 (Zr28In2Ta2O64)", "r²SCAN+rVV10": -1.69, "r²SCAN": -1.56, "PBEsol": -1.59, "LDA": -1.77, "HSE06": -1.51}, {"member": "n = 4 (Zr24In4Ta4O64)", "r²SCAN+rVV10": -1.83, "r²SCAN": -1.8, "PBEsol": -1.73, "LDA": -1.87, "HSE06": -1.83}], "agreement": {"margin": 0.015, "all methods": {"on_each_member's_sign": {"agree": 4, "disagree": 0}, "on_each_pair's_order": {"agree": 3, "disagree": 0, "too_close_to_tell": 3}}, "r²SCAN against r²SCAN+rVV10": {"on_each_member's_sign": {"agree": 4, "disagree": 0}, "on_each_pair's_order": {"agree": 5, "disagree": 0, "too_close_to_tell": 1}, "mean_difference": 0.122, "mean_absolute_difference_as_percent_of_the_mean_size": 7.2, "mean_absolute_difference_in_changes_between_members_as_percent_of_their_mean_size": 88.7}, "PBEsol against r²SCAN+rVV10": {"on_each_member's_sign": {"agree": 4, "disagree": 0}, "on_each_pair's_order": {"agree": 5, "disagree": 0, "too_close_to_tell": 1}, "mean_difference": 0.1, "mean_absolute_difference_as_percent_of_the_mean_size": 5.8, "mean_absolute_difference_in_changes_between_members_as_percent_of_their_mean_size": 0.0}, "LDA against r²SCAN+rVV10": {"on_each_member's_sign": {"agree": 4, "disagree": 0}, "on_each_pair's_order": {"agree": 3, "disagree": 0, "too_close_to_tell": 3}, "mean_difference": -0.085, "mean_absolute_difference_as_percent_of_the_mean_size": 5.0, "mean_absolute_difference_in_changes_between_members_as_percent_of_their_mean_size": 49.1}, "HSE06 against r²SCAN+rVV10": {"on_each_member's_sign": {"agree": 4, "disagree": 0}, "on_each_pair's_order": {"agree": 5, "disagree": 0, "too_close_to_tell": 1}, "mean_difference": 0.16, "mean_absolute_difference_as_percent_of_the_mean_size": 9.3, "mean_absolute_difference_in_changes_between_members_as_percent_of_their_mean_size": 147.2}}}, {"quantity": "the polar phase's d33 with its plane clamped, in pm/V", "methods_and_checks": ["DFT, for one domain at 0 K, from structures that the learned potential PET-MAD proposed. Each functional has its own relaxations. Signs are for an axis along the polarisation, as counted from the fluorite structure. This quantity wasn't checked against measurements in HfO2 or ZrO2."], "members": [{"member": "n = 0 (Zr32O64)", "r²SCAN+rVV10": -4.43, "r²SCAN": -3.9, "PBEsol": -4.29, "LDA": -4.76, "HSE06": -3.56}, {"member": "n = 1 (Zr30InTaO64)", "r²SCAN+rVV10": -4.5, "r²SCAN": -4.04, "PBEsol": -4.36, "LDA": -4.79, "HSE06": -3.71}, {"member": "n = 2 (Zr28In2Ta2O64)", "r²SCAN+rVV10": -4.58, "r²SCAN": -4.18, "PBEsol": -4.45, "LDA": -4.83, "HSE06": -3.89}, {"member": "n = 4 (Zr24In4Ta4O64)", "r²SCAN+rVV10": -5.11, "r²SCAN": -5.01, "PBEsol": -5.01, "LDA": -5.23, "HSE06": -4.98}], "agreement": {"margin": 0.05, "all methods": {"on_each_member's_sign": {"agree": 4, "disagree": 0}, "on_each_pair's_order": {"agree": 4, "disagree": 0, "too_close_to_tell": 2}}, "r²SCAN against r²SCAN+rVV10": {"on_each_member's_sign": {"agree": 4, "disagree": 0}, "on_each_pair's_order": {"agree": 6, "disagree": 0}, "mean_difference": 0.373, "mean_absolute_difference_as_percent_of_the_mean_size": 8.0, "mean_absolute_difference_in_changes_between_members_as_percent_of_their_mean_size": 63.7}, "PBEsol against r²SCAN+rVV10": {"on_each_member's_sign": {"agree": 4, "disagree": 0}, "on_each_pair's_order": {"agree": 6, "disagree": 0}, "mean_difference": 0.127, "mean_absolute_difference_as_percent_of_the_mean_size": 2.7, "mean_absolute_difference_in_changes_between_members_as_percent_of_their_mean_size": 6.1}, "LDA against r²SCAN+rVV10": {"on_each_member's_sign": {"agree": 4, "disagree": 0}, "on_each_pair's_order": {"agree": 4, "disagree": 0, "too_close_to_tell": 2}, "mean_difference": -0.248, "mean_absolute_difference_as_percent_of_the_mean_size": 5.3, "mean_absolute_difference_in_changes_between_members_as_percent_of_their_mean_size": 31.6}, "HSE06 against r²SCAN+rVV10": {"on_each_member's_sign": {"agree": 4, "disagree": 0}, "on_each_pair's_order": {"agree": 6, "disagree": 0}, "mean_difference": 0.62, "mean_absolute_difference_as_percent_of_the_mean_size": 13.3, "mean_absolute_difference_in_changes_between_members_as_percent_of_their_mean_size": 109.4}}}, {"quantity": "the tetragonal phase's mean static permittivity", "methods_and_checks": ["DFT, for one domain at 0 K, from structures that the learned potential PET-MAD proposed. Each functional has its own relaxations. Against measurements, the static permittivity of stress-free cells in r²SCAN+rVV10 had errors of −31 to +145% (8 values) in HfO2 and its alloys and −11 to +27% (6 values) in ZrO2 and its alloys."], "members": [{"member": "n = 0 (Zr32O64)", "r²SCAN+rVV10": 48.7, "r²SCAN": 56.8, "PBEsol": 51.5, "LDA": 40.2, "HSE06": 52.3}, {"member": "n = 1 (Zr30InTaO64)", "r²SCAN+rVV10": 67.5, "r²SCAN": 78.7, "PBEsol": 71.9, "LDA": 46.5, "HSE06": 69.3}, {"member": "n = 2 (Zr28In2Ta2O64)", "r²SCAN+rVV10": 57.4, "r²SCAN": 68.3, "PBEsol": 62.6, "LDA": 49.0, "HSE06": 64.6}, {"member": "n = 4 (Zr24In4Ta4O64)", "note": "In r²SCAN and HSE06 the tetragonal cell has distorted with the cell's own period, and only 62 to 67% of the Hf and Zr that could have eight bonds keep them. That can halve its permittivity. The other methods are in a less distorted form.", "r²SCAN+rVV10": 55.8, "r²SCAN": 57.6, "PBEsol": 58.8, "LDA": 50.9, "HSE06": 47.9}], "agreement": {"margin": 0.5, "all methods": {"on_each_member's_sign": {"agree": 4, "disagree": 0}, "on_each_pair's_order": {"agree": 2, "disagree": 4}}, "r²SCAN against r²SCAN+rVV10": {"on_each_member's_sign": {"agree": 4, "disagree": 0}, "on_each_pair's_order": {"agree": 6, "disagree": 0}, "mean_difference": 8.0, "mean_absolute_difference_as_percent_of_the_mean_size": 13.9, "mean_absolute_difference_in_changes_between_members_as_percent_of_their_mean_size": 53.4}, "PBEsol against r²SCAN+rVV10": {"on_each_member's_sign": {"agree": 4, "disagree": 0}, "on_each_pair's_order": {"agree": 6, "disagree": 0}, "mean_difference": 3.85, "mean_absolute_difference_as_percent_of_the_mean_size": 6.7, "mean_absolute_difference_in_changes_between_members_as_percent_of_their_mean_size": 14.8}, "LDA against r²SCAN+rVV10": {"on_each_member's_sign": {"agree": 4, "disagree": 0}, "on_each_pair's_order": {"agree": 3, "disagree": 3}, "mean_difference": -10.7, "mean_absolute_difference_as_percent_of_the_mean_size": 18.7, "mean_absolute_difference_in_changes_between_members_as_percent_of_their_mean_size": 83.4}, "HSE06 against r²SCAN+rVV10": {"on_each_member's_sign": {"agree": 4, "disagree": 0}, "on_each_pair's_order": {"agree": 5, "disagree": 1}, "mean_difference": 1.17, "mean_absolute_difference_as_percent_of_the_mean_size": 8.9, "mean_absolute_difference_in_changes_between_members_as_percent_of_their_mean_size": 81.2}}}, {"quantity": "the monoclinic phase's mean static permittivity", "methods_and_checks": ["DFT, for one domain at 0 K, from structures that the learned potential PET-MAD proposed. Each functional has its own relaxations. Against measurements, the static permittivity of stress-free cells in r²SCAN+rVV10 had errors of −31 to +145% (8 values) in HfO2 and its alloys and −11 to +27% (6 values) in ZrO2 and its alloys."], "members": [{"member": "n = 0 (Zr32O64)", "r²SCAN+rVV10": 19.8, "r²SCAN": 20.1, "PBEsol": 20.6, "LDA": 19.5, "HSE06": 19.2}, {"member": "n = 1 (Zr30InTaO64)", "r²SCAN+rVV10": 19.9, "r²SCAN": 20.2, "PBEsol": 20.8, "LDA": 19.7, "HSE06": 19.4}, {"member": "n = 2 (Zr28In2Ta2O64)", "r²SCAN+rVV10": 20.1, "r²SCAN": 20.5, "PBEsol": 21.0, "LDA": 19.8, "HSE06": 19.7}, {"member": "n = 4 (Zr24In4Ta4O64)", "r²SCAN+rVV10": 20.2, "r²SCAN": 20.6, "PBEsol": 21.2, "LDA": 20.0, "HSE06": 19.9}], "agreement": {"margin": 0.2, "all methods": {"on_each_member's_sign": {"agree": 4, "disagree": 0}, "on_each_pair's_order": {"agree": 3, "disagree": 0, "too_close_to_tell": 3}}, "r²SCAN against r²SCAN+rVV10": {"on_each_member's_sign": {"agree": 4, "disagree": 0}, "on_each_pair's_order": {"agree": 3, "disagree": 0, "too_close_to_tell": 3}, "mean_difference": 0.35, "mean_absolute_difference_as_percent_of_the_mean_size": 1.8, "mean_absolute_difference_in_changes_between_members_as_percent_of_their_mean_size": 28.6}, "PBEsol against r²SCAN+rVV10": {"on_each_member's_sign": {"agree": 4, "disagree": 0}, "on_each_pair's_order": {"agree": 3, "disagree": 0, "too_close_to_tell": 3}, "mean_difference": 0.9, "mean_absolute_difference_as_percent_of_the_mean_size": 4.5, "mean_absolute_difference_in_changes_between_members_as_percent_of_their_mean_size": 42.9}, "LDA against r²SCAN+rVV10": {"on_each_member's_sign": {"agree": 4, "disagree": 0}, "on_each_pair's_order": {"agree": 3, "disagree": 0, "too_close_to_tell": 3}, "mean_difference": -0.25, "mean_absolute_difference_as_percent_of_the_mean_size": 1.2, "mean_absolute_difference_in_changes_between_members_as_percent_of_their_mean_size": 28.6}, "HSE06 against r²SCAN+rVV10": {"on_each_member's_sign": {"agree": 4, "disagree": 0}, "on_each_pair's_order": {"agree": 3, "disagree": 0, "too_close_to_tell": 3}, "mean_difference": -0.45, "mean_absolute_difference_as_percent_of_the_mean_size": 2.3, "mean_absolute_difference_in_changes_between_members_as_percent_of_their_mean_size": 71.4}}}]}